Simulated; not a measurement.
{"formula": "HfTa8Nb2", "space_group": "C2/m", "property": "Bader charges", "method": {"name": "r²SCAN, with Bader's analysis of the density", "program": "our DFT code", "known_error": "In our tests on over 100 crystals, our DFT code's and VASP's mean charges of an element differed by 0.01 e in the median, and by about 0.3 e at most, in perchlorates, where our DFT code's match a calculation with all the electrons."}, "notes": ["Sites are numbered by element in the order of the structure's list, and are given only where an element's atoms differ by 0.05 e or more.", "A Bader charge is not an oxidation state: in a salt it's usually smaller, and in an alloy it also counts how the atoms share the space.", "Our own script averages the atoms' charges, and gives any maximum of the density on a bond between two like atoms of a non-metal or metalloid to those atoms.", "Electrons between the atoms, as in an electride, count as an atom's unless the density has a maximum there.", "The values leave out spin–orbit coupling."], "structure": {"cell": {"a": 16.976, "b": 3.317, "c": 7.447, "beta": 105.27}, "sites": [["Hf", "2a", 0, 0, 0], ["Ta", "4i", 0.0916, 0, 0.451], ["Ta", "4i", 0.1821, 0, 0.9071], ["Ta", "4i", 0.3574, 0, 0.815], ["Ta", "4i", 0.4537, 0, 0.2854], ["Nb", "4i", 0.2738, 0, 0.3649]], "relaxed_in": "r²SCAN", "starting_structure": "a calculated one from the Alexandria database"}, "values": {"mean_charges_e": {"Hf": 0.9, "Ta": -0.14, "Nb": 0.13}, "charges_of_unlike_sites_e": {"Ta1": -0.09, "Ta2": -0.07, "Ta3": -0.23, "Ta4": -0.18}, "mean_basin_volumes_Å3": {"Hf": 15.8, "Ta": 19.0, "Nb": 17.1}}, "ground_state": {"method": "r²SCAN", "program": "our DFT code", "energy_above_hull_meV_per_atom": 46, "magnetic_order": "none"}, "run_times": {"this_property": ["Our DFT code, r²SCAN single point with Bader charges (11 atoms, 450 k-points): 25 s on 16 vCPUs (AMD EPYC)."]}}